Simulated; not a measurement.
{"formula": "LiCuF5", "space_group": "C2/c", "property": "magnetic ground state among collinear orders", "method": {"name": "r²SCAN", "program": "dft", "known_error": "On insulators without a U in our tests, it told rightly whether a magnet has a net moment or is an antiferromagnet in 124 of 135, missed measured ordered moments by 0.4 μB on average, and gave an order to 9 of 22 that really have none. Its competing phases and elements may have used any of our builds. Put on one zero, their energies agreed within 0.13 meV per atom in nine of ten, but about one magnetic run in fifty ended in another state."}, "notes": ["The moments are spins alone, and a site's is that within a sphere whose radius is about 0.4 of its atom's shortest bond."], "caution": "Some of these results are doubtful; see the notes after them.", "structure": {"cell": {"a": 7.254, "b": 7.341, "c": 7.231, "beta": 117.02}, "sites": [["Li", "4e", 0, 0.1084, 0.25], ["Cu", "4c", 0.25, 0.25, 0], ["F", "4e", 0, 0.7144, 0.25], ["F", "8f", 0.1157, 0.2886, 0.1471], ["F", "8f", 0.1923, 0.0154, 0.99]], "relaxed_in": "r²SCAN", "starting_structure": "a calculated one from the Alexandria database"}, "values": {"magnetic_order": "antiferromagnetic", "kind_of_order_is_decided_in_this_method": true, "net_moment_μB_per_formula_unit": 0.0, "site_moments_μB": {"Cu": [0.39, -0.39]}, "list_of_orders": [{"order": "spins opposed in all of the Cu–Cu pairs at 3.81 Å, all at 6.17 Å, none at 7.42 Å and all at 7.44 Å", "energy_meV_per_magnetic_atom": -33}, {"order": "spins opposed in all of the Cu–Cu pairs at 3.81 Å, none at 6.17 Å, half at 7.42 Å and half at 7.44 Å", "energy_meV_per_magnetic_atom": -33}, {"order": "the ground state's order (spins opposed in all of the Cu–Cu pairs at 3.81 Å, all at 6.17 Å, all at 7.42 Å and none at 7.44 Å)", "energy_meV_per_magnetic_atom": -33}, {"order": "no moments", "energy_meV_per_magnetic_atom": 0}]}, "ground_state": {"method": "r²SCAN", "program": "dft", "energy_above_hull_meV_per_atom": 68}, "notes_on_the_results": {"notes": ["By their coarse meshes of k-points, the list's energies can be several meV off.", "Spins are opposed in all of the Cu–Cu pairs at 3.78 Å and in half at 5.16 Å. The spins form alternating (001) layers, 3.2 Å apart. The pairs that F bridges at over 140° are Cu–F–Cu at 3.78 Å (164°), all opposed.", "This is the lowest state found from 12 collinear starts. The list's distances and energies, per Cu, are from rougher runs with fewer k-points, on the structure relaxed from parallel spins. With the two compared states relaxed and with the full k-points, this state lies 39 meV per Cu below the state without moments. In the list, the state at 0 is a metal.", "Without a U, the gap in r²SCAN of a compound with moments on an open d shell can be several times too narrow."]}}